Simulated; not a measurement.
{"reaction": "InH2(nPr) → InH2 + nPr", "what": "Loss of nPr from dihydrido(propyl)indium as a radical, in the gas", "ligands": {"nPr": "propyl"}, "about": "Each species is calculated as one uncharged molecule in vacuum, in its lowest form found, whatever its form in a real solid, liquid or vapour. Molecules are chosen to fill series, and some have never been made.", "series": ["Loss of nPr from MH2(nPr) as a radical, in the gas", "Loss of X from InH2X as a radical, in the gas", "Loss of nPr from In(nPr)Z2 as a radical, in the gas"], "method": {"program": "The DFT code, in Gaussian basis sets, with all electrons and scalar relativity (X2C).", "structures": "Shapes, conformers and spins were searched with the learned potential OrbMol-v2. The lowest few of each spin were then relaxed in PBE0-D3(BJ), which also gave the harmonic vibrations. That used x2c-TZVPPall on C and H, and the energies' basis on other atoms.", "energies": "Single points on those structures, each with a search for lower electronic states, in x2c-TZVPPall (quadruple zeta from K on) with added diffuse functions, and with no counterpoise correction. Open shells are unrestricted, and so is a singlet where that lowers it. Each species has the spin that is lowest in ωB97M-V, which is the main method. ωB97M(2) is a double hybrid.", "CCSD(T)": "On restricted Hartree–Fock orbitals, in x2c-TZVPPall, plus MP2's change on going to x2c-QZVPPall with added diffuse functions. Hf to Hg instead have cc-pwCVTZ-PP and cc-pwCVQZ-PP, with core potentials. The valence is correlated, with any shells just under it, and the rest is frozen. It isn't extrapolated to a complete basis.", "thermal_terms": "An ideal gas at 1 bar, of rigid rotors with PBE0-D3(BJ)'s unscaled harmonic vibrations. The entropy of modes under about 100 cm⁻¹ is damped by Grimme's formula. Only one conformer counts, so entropies and free energies of floppy molecules are rough. All the methods share these terms, and the spin–orbit shift.", "charges_and_bond_orders": "Intrinsic charges and spin populations come from the DFT code's own form of intrinsic atomic orbitals, and bond orders are Wiberg–Mayer indices in similar orbitals.", "spin_orbit_coupling": "Its shift is that of self-consistent two-component PBE0, in a triple-zeta basis with spin–orbit core potentials on heavy atoms. A light degenerate radical has its first-order lowering instead, and a free F, Cl or Br atom has its hydride's shift plus that lowering (an atom's from the DFT code's built-in PBE atom)."}, "check_against_measurements": "This reaction counts as unchecked, as the check had too few cases like it. On 36 measured main-group bond enthalpies (nearly all to H, halogens or alkyls, and none of them to Ga or In), ωB97M-V is off by a mean of 10 kJ/mol (3.1%), and passes the marks that were set beforehand.", "check_of_the_search": "Of 139 random reactions that were searched again, with 2.5 times the effort and other random starts, 0 of 263 species and 2 of 32 saddles came out over 4 kJ/mol lower. The largest fall in a barrier was 41 kJ/mol (13%). The reaction enthalpies moved by a mean of 0.1 kJ/mol (0.04%). That leaves out 1 whose repeat hadn't ended.", "products_less_reactants": {"enthalpy_at_298_K_kJ_per_mol": {"ωB97M-V": 253.4, "PBE0-D3(BJ)": 240.2, "r²SCAN-D4": 223.8, "ωB97M(2)": 256.8, "CCSD(T)": 254.5}, "agreement": "The 5 values agree on its sign. They span 33 kJ/mol, or 13% of ωB97M-V's.", "its_parts_kJ_per_mol": {"ωB97M-V electronic energy": 267.5, "spin–orbit shift": -0.1, "PBE0-D3(BJ) zero-point energy": -18.5, "heating to 298 K": 4.4}, "PBE0-D3(BJ)_entropy_at_298_K_J_per_mol_K": 164, "ωB97M-V_Gibbs_energy_at_1_bar_kJ_per_mol": {"298 K": 204, "500 K": 170, "700 K": 137}, "D3(BJ)_dispersion's_part_of_PBE0's_value_kJ_per_mol": 8.1}, "the_broken_bond_in_PBE0-D3(BJ)": {"ligand": "nPr", "distances_Å": {"In–C": 2.168}, "bond_order": 0.87, "relaxed_force_constant_N_per_m": 182, "ligand's_intrinsic_charge_e": -0.28, "ligand's_Bader_charge_e": -0.37, "electronic_energy_to_part_the_unrelaxed_fragments_kJ_per_mol": 288, "their_relaxation_afterwards_kJ_per_mol": {"the rest": -1, "the ligand": -33}}, "ceilings_on_the_rate": {"method": "A rough ceiling, as no path was searched: the equilibrium constant, times the rate at which the two products would rejoin if every collision of hard spheres 5 Å across did so, and at most kT/h. A barrier to rejoining, a change of spin or the need to line up makes the real rate lower, perhaps by powers of ten. It's the forward rate alone, in the high-pressure limit, so a small molecule at a reactor's pressure can be far slower, and a surface far faster. The rates aren't checked against measurements, and an error of 10 kJ/mol changes one 8-fold at 300 °C. The methods share their entropies, whose error can be tenfold too, and isn't in the spread.", "200 °C": {"log10_of_the_rate_per_s": {"ωB97M-V": -9.5, "PBE0-D3(BJ)": -8.0, "r²SCAN-D4": -6.2, "ωB97M(2)": -9.9, "CCSD(T)": -9.6}, "spread_across_methods_in_powers_of_ten": 3.6, "in_ωB97M-V": {"set_by": "the products' parting", "ΔH_kJ_per_mol": 253, "log10_of_the_prefactor_of_exp(−ΔH/RT)_per_s": 18.5}}, "300 °C": {"log10_of_the_rate_per_s": {"ωB97M-V": -4.6, "PBE0-D3(BJ)": -3.4, "r²SCAN-D4": -1.9, "ωB97M(2)": -4.9, "CCSD(T)": -4.7}, "spread_across_methods_in_powers_of_ten": 3.0, "in_ωB97M-V": {"set_by": "the products' parting", "ΔH_kJ_per_mol": 252, "log10_of_the_prefactor_of_exp(−ΔH/RT)_per_s": 18.4}}, "400 °C": {"log10_of_the_rate_per_s": {"ωB97M-V": -1.2, "PBE0-D3(BJ)": -0.2, "r²SCAN-D4": 1.1, "ωB97M(2)": -1.5, "CCSD(T)": -1.3}, "spread_across_methods_in_powers_of_ten": 2.6, "in_ωB97M-V": {"set_by": "the products' parting", "ΔH_kJ_per_mol": 251, "log10_of_the_prefactor_of_exp(−ΔH/RT)_per_s": 18.3}}}, "species": [{"species": "InH2(nPr)", "name": "dihydrido(propyl)indium", "formula": "C3H9In", "spin": "singlet", "starts_relaxed": {"by the learned potential": 32, "by DFT, until clearly higher": 3}, "in_PBE0-D3(BJ)": {"bonds_to_the_centre": [{"ligand": "H", "count": 2, "distances_Å": {"In–H": 1.733}, "bond_order": 0.93, "relaxed_force_constant_N_per_m": 182, "ligand's_intrinsic_charge_e": -0.19}, {"ligand": "nPr", "count": 1, "distances_Å": {"In–C": 2.168}, "bond_order": 0.87, "relaxed_force_constant_N_per_m": 182, "ligand's_intrinsic_charge_e": -0.28}], "angles_degrees": {"C–In–H": [119, 122], "H–In–H": [119]}, "centre's_charge_e": {"intrinsic": 0.66, "Bader": 1.13}, "dipole_moment_D": 1.0, "highest_filled_level_eV": -7.07, "orbital_gap_eV": 5.55, "zero_point_energy_kJ_per_mol": 273.5, "entropy_at_298_K_J_per_mol_K": 357, "strongest_harmonic_infrared_bands_[cm⁻¹,km/mol]": [[457, 76], [605, 184], [1772, 268], [1783, 245], [3093, 75]], "atoms_Å": "In 0.000 0.000 0.000; H -1.621 -0.590 0.163; H 0.609 1.143 1.157; C 1.898 1.619 -2.450; C 2.425 0.292 -1.932; C 1.315 -0.687 -1.580; H 1.302 2.133 -1.688; H 2.706 2.295 -2.737; H 1.260 1.471 -3.325; H 3.055 0.475 -1.055; H 3.085 -0.146 -2.689; H 0.705 -0.913 -2.460; H 1.728 -1.645 -1.245"}}, {"species": "InH2", "name": "indium dihydride", "formula": "H2In", "spin": "doublet", "⟨S²⟩_in_ωB97M-V": 0.753, "starts_relaxed": {"by the learned potential": 8, "by DFT, until clearly higher": 3}, "in_PBE0-D3(BJ)": {"bonds_to_the_centre": [{"ligand": "H", "count": 2, "distances_Å": {"In–H": 1.758}, "bond_order": 0.94, "relaxed_force_constant_N_per_m": 160, "ligand's_intrinsic_charge_e": -0.17}], "angles_degrees": {"H–In–H": [121]}, "centre's_charge_e": {"intrinsic": 0.35, "Bader": 0.72}, "centre's_intrinsic_spin_population": 0.8, "dipole_moment_D": 0.42, "highest_filled_level_eV": -5.42, "orbital_gap_eV": 2.86, "zero_point_energy_kJ_per_mol": 23.4, "entropy_at_298_K_J_per_mol_K": 234, "strongest_harmonic_infrared_bands_[cm⁻¹,km/mol]": [[605, 144], [1625, 130], [1686, 473]], "atoms_Å": "In 0.000 0.000 0.000; H 0.752 0.451 -1.524; H 0.871 -0.969 1.181"}}, {"species": "nPr", "name": "propyl radical", "formula": "C3H7", "smiles": "[CH2]CC", "spin": "doublet", "⟨S²⟩_in_ωB97M-V": 0.753}], "run_times": ["search over shapes, conformers and spins, with the learned potential OrbMol-v2, 3 runs (3 to 13 atoms): 9 to 68 s each on 4 vCPUs (AMD EPYC).", "PBE0-D3(BJ) relaxations and vibrations, in the DFT code, 3 runs (3 to 13 atoms): 15 to 241 s each on 4 vCPUs (AMD EPYC).", "single points in four functionals, with PBE0's charges and bond orders, in the DFT code, 3 runs (3 to 13 atoms): 19 to 153 s each on 4 vCPUs (AMD EPYC).", "PBE0 single points without and with spin–orbit coupling, in the DFT code, 3 runs (3 to 13 atoms): 9 to 14 s each on 4 vCPUs (AMD EPYC).", "CCSD(T) in a triple-zeta basis, and MP2 in a quadruple-zeta one, in the DFT code (13 atoms): 42 s on 16 vCPUs (AMD EPYC).", "CCSD(T) in a triple-zeta basis, and MP2 in a quadruple-zeta one, in the DFT code (3 atoms): 17 s on 4 vCPUs (AMD EPYC).", "CCSD(T) in a triple-zeta basis, and MP2 in a quadruple-zeta one, in the DFT code (10 atoms): 22 s on 8 vCPUs (AMD EPYC).", "PBE0-D3(BJ) single points of the two unrelaxed fragments, in the DFT code (3 atoms): 10 s on 4 vCPUs (AMD EPYC)."]}